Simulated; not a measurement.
{"formula": "PbHfO3", "space_group": "Pm-3m", "property": "Bader charges", "method": {"name": "r²SCAN, with Bader's analysis of the density", "program": "our DFT code", "known_error": "In our tests on over 100 crystals, our DFT code's and VASP's mean charges of an element differed by 0.01 e in the median, and by about 0.3 e at most, in perchlorates, where our DFT code's match a calculation with all the electrons."}, "notes": ["A Bader charge is not an oxidation state: in a salt it's usually smaller, and in an alloy it also counts how the atoms share the space.", "Our own script averages the atoms' charges, and gives any maximum of the density on a bond between two like atoms of a non-metal or metalloid to those atoms.", "The values leave out spin–orbit coupling.", "The remaining notes are on the crystal's structure and ground state.", "A real form can lie above another if it is made at high pressure or temperature. DFT can also misrank two forms, as r²SCAN puts rutile above anatase, and hcp Co above bcc.", "The gap in r²SCAN is typically 20 to 30% too narrow, by our tests.", "With spin–orbit coupling a gap in r²SCAN is usually too narrow, so it needn't be nearer the real one than the gap without."], "caution": "The crystal's structure or ground state is in some doubt; see the notes after the results.", "structure": {"cell": {"a": 4.132}, "sites": [["Pb", "1a", 0, 0, 0], ["Hf", "1b", 0.5, 0.5, 0.5], ["O", "3c", 0, 0.5, 0.5]], "relaxed_in": "r²SCAN", "starting_structure": "a calculated one from the Materials Project"}, "values": {"mean_charges_e": {"Pb": 1.41, "Hf": 2.71, "O": -1.37}, "mean_basin_volumes_Å3": {"Pb": 20.9, "Hf": 9.5, "O": 13.4}}, "ground_state": {"method": "r²SCAN", "program": "our DFT code", "energy_above_hull_meV_per_atom": 61, "magnetic_order": "none"}, "notes_on_the_results": {"notes": ["The remaining notes are on the crystal's structure and ground state.", "Another structure of this formula, one from the Materials Project in space group Pbam, lies 42 meV per atom below the crystal."]}, "run_times": {"this_property": ["Our DFT code, r²SCAN single point with Bader charges (5 atoms, 9×9×9 k-mesh): 4 s on 4 vCPUs (AMD EPYC)."]}}